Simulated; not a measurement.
{"formula": "K2PuAl2Sb4", "space_group": "C2/m", "property": "altermagnetism and spin splitting", "method": {"name": "r²SCAN+rVV10", "program": "dft", "known_error": "Its classing of a given order agreed with a second analysis for all 137 antiferromagnets in our tests, so it is as sure as the calculated order and structure."}, "notes": ["These values belong to the calculated collinear order, which may well not be the real one, and another order would have others.", "The values leave out spin–orbit coupling.", "The remaining notes are on the crystal's structure and ground state.", "A partly filled 5f shell has several states in r²SCAN, and a calculation can end in one that is up to 0.1 eV per atom above the lowest, with another gap and another ranking of the magnetic orders.", "The moments on plutonium are the spins alone, without the orbital moment, which opposes the spin and is usually as large or larger. The real moments on plutonium, and their order, may be quite different, or they may vanish. With five 5f electrons plutonium's real moment is about 1 μB at most, and with six it is zero, so a larger spin here doesn't mean a larger real moment.", "The ground state's two gaps alone don't show whether spin–orbit coupling has inverted the bands.", "r²SCAN+rVV10 can choose the wrong magnetic order, or give one to a crystal that really has none."], "caution": "The crystal's structure or ground state is in some doubt; see the notes after the results.", "structure": {"cell": {"a": 16.384, "b": 4.361, "c": 8.379, "beta": 108.39}, "sites": [["K", "4i", 0.1307, 0, 0.5538], ["Pu", "2a", 0, 0, 0], ["Al", "4i", 0.3292, 0, 0.0235], ["Sb", "4i", 0.2055, 0, 0.1851], ["Sb", "4i", 0.4853, 0, 0.2494]], "relaxed_in": "r²SCAN+rVV10", "starting_structure": "a calculated one from the Alexandria database"}, "values": {"is_altermagnet": false, "largest_spin_moment_within_a_sphere_μB": 4.88}, "ground_state": {"method": "r²SCAN+rVV10", "program": "dft", "energy_above_hull_meV_per_atom": 42, "magnetic_order": "antiferromagnetic"}, "notes_on_the_results": {"notes": ["In the calculated order, spins are opposed in all of the Pu–Pu pairs at 4.36 Å. The real crystal's pattern can be another.", "It isn't an altermagnet, since a translation takes one spin's atoms to the other's, which makes the two spins' bands the same at every k-point. None of the orders that were searched is one.", "The remaining notes are on the crystal's structure and ground state.", "In r²SCAN+rVV10, a gap as narrow as this crystal's is often half the real one, or less."]}}